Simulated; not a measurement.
{"subject": "A step of wet etching: the Si–Ge bond of SiH(SiH₃)₂–GeH₃, attacked in water by HO₂⁻, as an oxidant, with 3 further water molecules", "context": "The cluster is a free molecule that stands for one site of SiGe, with no lattice to hold it. The etchant is met in the SC-1 clean. Clusters and etchants are crossed systematically, so this needn't be a workable etch, and one step's rate isn't a film's etch rate.", "cluster_smiles": "[SiH3][SiH:1]([SiH3])[GeH3:2]", "etchant_smiles": "[O-:3][OH:4]", "numbered_atoms": "1 is the centre, 2 leaves it, and 3 or an atom like it attacks, and parts from 4. Protons on N, O, S and halogens are free to move, so the names are of the starting forms.", "total_charge": -1, "method": {"search": "A learned potential (OrbMol-v2), with a correction for the solvent that we fitted to DFT, searched at random for the complexes, intermediates and saddles, with protons passing directly or by way of the other molecules. It kept only paths on which the named etchant breaks the named bond, though a water may bind the centre too, and which leave the cluster's other bonds whole. So an attack by another of the molecules, on another bond or on a capping group may be faster. Most of that search ran on a quicker network that we taught to copy the potential, which then refined the lowest. All structures are closed shells, so no path by way of radicals, or of the solid's own electrons and holes, was searched.", "structures_and_vibrations": "B3LYP-D4 in PySCF, in a C-PCM continuum of water with SMD's radii (but at least 2 Å for metals), then converged the lowest candidates, followed each saddle downhill to both its ends by relaxations in short steps, and gave the vibrations, by differences of its forces. Its basis is def2-SVP on H to F, and def2-TZVP on heavier atoms without the main groups' f functions, with diffuse functions on N, chalcogens and halogens. Every structure, vibration and energy here is from DFT or beyond. ", "energies": "Final energies are single points by PySCF, in the def2-TZVPD basis with density fitting, in SMD's continuum of water at 25 °C, with SMD18's radii for Br and I and at least 2 Å for each metal. Elements past Kr have def2's scalar-relativistic core potentials, and there is no other relativity, no spin–orbit coupling and no counterpoise correction. The second continuum is C-PCM, with 1.2 times the van der Waals radii (1.32 Å for H, and at least 2.4 Å for metals) and no surface tensions. The values in a vacuum are on the same structures. There most ions with two or more negative charges don't bind their last electrons, which only the basis holds in. CCSD(T) is a composite estimate of its basis limit in a vacuum, with ωB97M-V's solvation energy added: Hartree–Fock in quadruple zeta, MP2's correlation extrapolated from triple and quadruple zeta (both by PySCF), and Psi4's DLPNO-CCSD(T) less its local MP2 in triple zeta, with its normal cut-offs, but for a tight one on pairs and looser ones on triples. The bases are jun-cc-pV(n+d)Z for H, B to F and Al to Cl, cc-pwCVnZ for the d block, and aug-cc-pwCVnZ less its highest diffuse shell for the heavier p block, with core potentials from Cu on. The d block's outer cores and the heavier p block's d shells are correlated, and other cores are frozen. On 14 small reactions of ours, the local approximation was 0.014 eV (0.6% of their mean size) from canonical CCSD(T) on average, and at most 0.04 eV (3%), and bound every complex a little too weakly.", "charges_and_bond_orders": "Charges, Wiberg's bond orders (both in intrinsic atomic orbitals) and frontier levels are ωB97M-V's in SMD. Atoms are numbered by their lines in that point's own structure, and angles are in degrees.", "free_energies": "A free energy adds to each method's energy the zero-point and thermal terms of a rigid rotor and harmonic oscillator, with Grimme's free-rotor entropy for soft modes, at 1 mol/L. Each state is the lowest arrangement that was found for it, with no symmetry number or entropy of conformers, so values are for one bond. Changes of conformer and of hydrogen bonds, the moves of protons away from an intermediate's centre or within the reactants' and products' complexes, and a metal's uptake of water are all taken to be fast.", "barriers_and_rates": "The barrier is the largest rise in free energy along the path, from the separate reactants, their complex, or any intermediate that is reached before that rise's top. B3LYP-D4, with estimated thermal terms, judges which minima off the path are so reached. But where such a minimum seemed deep enough to raise the barrier, and its way in lay within about 30 kJ/mol of that top, ωB97M-V at 25 °C settles it for all methods. Every method's barrier is along the path that is lowest by ωB97M-V, which needn't be its own lowest. Rates are Eyring's, with no tunnelling or recrossing. The continuum is that of pure water at 25 °C at every temperature, which is a rough stand-in for a hot or concentrated bath, and its own entropy is counted in the energy. Bringing molecules together costs a gas's entropy here, so a barrier from the separate reactants probably grows too fast with temperature, by roughly 15 kJ/mol in 100 K, and these rates give no reliable activation energy."}, "known_errors": "These calculations missed their check against measurements, in every method. On 31 measured rates of molecules in water, ωB97M-V's barriers are 13 kJ/mol (17%) off on average, which is over a hundredfold in rate. It orders 49 of 53 clearly different pairs of molecules' rates rightly, but its differences are about as far off as the measured ones are large. Against 19 etch rates of Si, Ge and their compounds, each taken as one site's barrier, it's 27 kJ/mol (30%) off, and orders only 16 of 21 clear pairs rightly, so it doesn't predict selectivities. Its 22 activation energies are 30 kJ/mol (51%) too low on average. No molecule tested an oxidation, fluoride's attack on Si, or any bond of Si or Ge but Si–O, and nothing tested HfO₂, ZrO₂, a low-k film or any III–V compound but AlN. For bonds of Ge, ωB97M-V rightly makes SiGe slower than Si in TMAH, but with a barrier 40 kJ/mol (46%) too high. That of Ge in H₂O₂ is 57 (83%) too high, which wrongly makes it slower than Si there, though it really etches far faster. In our oxidations by peroxides, ωB97M-V is on average 14 kJ/mol (about 12% of the barrier) above CCSD(T) at 100 highest saddles whose O–O is over 1.7 Å, by up to 49, but on average level with it at 292 shorter ones. So a barrier with a long O–O is probably too high, and its choice between two mechanisms with unlike O–O lengths is unreliable. The products' complex is the lowest oxidised form that was found, which may lie further steps beyond the last saddle. In our own tests, three new searches in place of the one, with an earlier and less thorough way of following them up, moved 102 barriers by 4 kJ/mol (6%) on average, 13 of them by over 10, and by at most 26. Converging and vibrating the structures again in a triple-zeta basis on every atom moved 21 smaller cases' barriers by 1.2 kJ/mol (1.4%) on average, and by at most 4. The forces leave out the grid's response. Adding it, on a finer grid, moved 34 structures' free energies by 0.3 kJ/mol on average (0.4% of a typical barrier), and by at most 3.", "separate_reactants": {"about": "The zero of every level is the cluster alone at 1 mol/L, and the etchant together with its waters at 1 mol/L, each in the continuum. The etchant's waters are arranged as in a further search, for forms with fewer hydrogen bonds, whose softer vibrations lower the free energy. ", "cluster": {"centre": "Si2", "centre's_charge": 0.04, "centre's_neighbours": [{"atoms": "Si2–Ge4", "group": "GeH₃, which leaves", "length_ang": 2.394, "bond_order": 0.99, "charge": 0.25}, {"atoms": "Si2–Si1", "group": "SiH₃", "length_ang": 2.345, "bond_order": 1.0, "charge": 0.41, "angle_from_the_leaving_atom": 110}, {"atoms": "Si2–Si3", "group": "SiH₃", "length_ang": 2.345, "bond_order": 1.0, "charge": 0.41, "angle_from_the_leaving_atom": 110}, {"atoms": "Si2–H8", "group": "H", "length_ang": 1.491, "bond_order": 0.96, "charge": -0.1, "angle_from_the_leaving_atom": 109}], "highest_filled_eV": -9.611, "lowest_empty_eV": 1.115}, "etchant_with_its_waters": {"molecules": "HO₂⁻ + 3 H₂O", "highest_filled_eV": -8.871, "imaginary_modes_counted_as_real_per_cm": ["54i"]}}, "mechanism": "oxidation in several steps", "lowest_path_found": [{"point": "the reactants' complex", "molecules": "GeSi₃H₁₀ + HO₂⁻ + 3 H₂O", "free_energy_at_25_C_kJ_per_mol": {"ωB97M-V": 38.2, "PBE0-D3(BJ)": 43.9, "r²SCAN-D4": 38.2, "LC-ωPBE-D3(BJ)": 44.8, "ωB97M-V in C-PCM": 38.1}, "energy_without_thermal_terms_by_ωB97M-V_kJ_per_mol": -34.6, "centre": "Si2", "centre's_charge": 0.07, "centre's_neighbours": [{"atoms": "Si2–Ge4", "group": "GeH₃, which leaves", "length_ang": 2.393, "bond_order": 0.99, "charge": 0.25}, {"atoms": "Si2–Si1", "group": "SiH₃", "length_ang": 2.338, "bond_order": 1.0, "charge": 0.42, "angle_from_the_leaving_atom": 111}, {"atoms": "Si2–Si3", "group": "SiH₃", "length_ang": 2.339, "bond_order": 1.0, "charge": 0.43, "angle_from_the_leaving_atom": 112}, {"atoms": "Si2–H13", "group": "H", "length_ang": 1.497, "bond_order": 0.94, "charge": -0.12, "angle_from_the_leaving_atom": 106}]}, {"point": "saddle 1", "what": "Between the two ends of its descents, Si2–O5 forms.", "unstable_mode_per_cm": "80i", "that_mode_mostly_changes": ["Si2–O5"], "free_energy_at_25_C_kJ_per_mol": {"ωB97M-V": 47.4, "PBE0-D3(BJ)": 54.1, "r²SCAN-D4": 47.4, "LC-ωPBE-D3(BJ)": 57.5, "ωB97M-V in C-PCM": 40.0}, "energy_without_thermal_terms_by_ωB97M-V_kJ_per_mol": -25.0, "centre": "Si2", "centre's_charge": 0.16, "centre's_neighbours": [{"atoms": "Si2–Ge4", "group": "GeH₃, which leaves", "length_ang": 2.391, "bond_order": 0.97, "charge": 0.24}, {"atoms": "Si2–Si1", "group": "SiH₃", "length_ang": 2.338, "bond_order": 0.99, "charge": 0.4, "angle_from_the_leaving_atom": 119}, {"atoms": "Si2–Si3", "group": "SiH₃", "length_ang": 2.346, "bond_order": 0.98, "charge": 0.39, "angle_from_the_leaving_atom": 119}, {"atoms": "Si2–O5", "group": "O(O)", "length_ang": 2.274, "bond_order": 0.17, "charge": -0.54, "hydrogen_bonds_accepted": 2, "angle_from_the_leaving_atom": 85}, {"atoms": "Si2–H13", "group": "H", "length_ang": 1.537, "bond_order": 0.83, "charge": -0.22, "angle_from_the_leaving_atom": 97}]}, {"point": "intermediate 1", "what": "an adduct", "molecules": "GeSi₃H₁₁O₂⁻ + 3 H₂O", "free_energy_at_25_C_kJ_per_mol": {"ωB97M-V": 27.7, "PBE0-D3(BJ)": 31.6, "r²SCAN-D4": 26.1, "LC-ωPBE-D3(BJ)": 45.6, "ωB97M-V in C-PCM": 14.5}, "energy_without_thermal_terms_by_ωB97M-V_kJ_per_mol": -41.2, "centre": "Si2", "centre's_charge": 0.44, "centre's_neighbours": [{"atoms": "Si2–Ge4", "group": "GeH₃, which leaves", "length_ang": 2.668, "bond_order": 0.59, "charge": -0.09}, {"atoms": "Si2–Si1", "group": "SiH₃", "length_ang": 2.345, "bond_order": 0.95, "charge": 0.35, "angle_from_the_leaving_atom": 86}, {"atoms": "Si2–Si3", "group": "SiH₃", "length_ang": 2.337, "bond_order": 0.97, "charge": 0.35, "angle_from_the_leaving_atom": 87}, {"atoms": "Si2–O6", "group": "O(O)", "length_ang": 1.835, "bond_order": 0.43, "charge": -0.56, "hydrogen_bonds_accepted": 1, "angle_from_the_leaving_atom": 175}, {"atoms": "Si2–H13", "group": "H", "length_ang": 1.491, "bond_order": 0.89, "charge": -0.16, "angle_from_the_leaving_atom": 84}], "imaginary_modes_counted_as_real_per_cm": ["12i"]}, {"point": "saddle 2", "what": "Between the two ends of its descents, Ge4–O5 forms, Si2–Ge4 breaks, O5–O6 breaks and H22 moves from O7 to O6.", "unstable_mode_per_cm": "290i", "that_mode_mostly_changes": ["O5–O6", "Ge4–O5"], "free_energy_at_25_C_kJ_per_mol": {"ωB97M-V": 63.3, "PBE0-D3(BJ)": 58.8, "r²SCAN-D4": 36.8, "LC-ωPBE-D3(BJ)": 88.7, "ωB97M-V in C-PCM": 54.1}, "energy_without_thermal_terms_by_ωB97M-V_kJ_per_mol": -5.3, "centre": "Si2", "centre's_charge": 0.44, "centre's_neighbours": [{"atoms": "Si2–Ge4", "group": "GeH₃, which leaves", "length_ang": 2.585, "bond_order": 0.59, "charge": 0.05}, {"atoms": "Si2–Si1", "group": "SiH₃", "length_ang": 2.352, "bond_order": 0.95, "charge": 0.33, "angle_from_the_leaving_atom": 96}, {"atoms": "Si2–Si3", "group": "SiH₃", "length_ang": 2.367, "bond_order": 0.93, "charge": 0.32, "angle_from_the_leaving_atom": 91}, {"atoms": "Si2–O5", "group": "O(O)", "length_ang": 1.776, "bond_order": 0.55, "charge": -0.54, "hydrogen_bonds_accepted": 1, "angle_from_the_leaving_atom": 71}, {"atoms": "Si2–H13", "group": "H", "length_ang": 1.522, "bond_order": 0.78, "charge": -0.22, "angle_from_the_leaving_atom": 161}], "other_changing_bonds": [{"atoms": "Ge4–O5", "length_ang": 2.621, "bond_order": 0.15}, {"atoms": "O5–O6", "length_ang": 1.572, "bond_order": 0.86}]}, {"point": "the products' complex", "molecules": "Si₃H₇O⁻ + GeH₄O + 3 H₂O", "free_energy_at_25_C_kJ_per_mol": {"ωB97M-V": -387.7, "PBE0-D3(BJ)": -371.1, "r²SCAN-D4": -383.8, "LC-ωPBE-D3(BJ)": -379.6, "ωB97M-V in C-PCM": -389.3}, "energy_without_thermal_terms_by_ωB97M-V_kJ_per_mol": -459.6, "centre": "Si2", "centre's_charge": 0.72, "centre's_neighbours": [{"atoms": "Si2–Ge4", "group": "GeH₃(O), which leaves", "length_ang": 4.482, "bond_order": 0, "charge": 0.81}, {"atoms": "Si2–Si1", "group": "SiH₃", "length_ang": 2.361, "bond_order": 0.94, "charge": 0.3}, {"atoms": "Si2–Si3", "group": "SiH₃", "length_ang": 2.363, "bond_order": 0.94, "charge": 0.3}, {"atoms": "Si2–O5", "group": "O", "length_ang": 1.619, "bond_order": 0.89, "charge": -1.02, "hydrogen_bonds_accepted": 3}, {"atoms": "Si2–H13", "group": "H", "length_ang": 1.501, "bond_order": 0.88, "charge": -0.18}]}], "barrier": {"at_25_C_kJ_per_mol": {"ωB97M-V": 63.3, "PBE0-D3(BJ)": 58.8, "r²SCAN-D4": 47.4, "LC-ωPBE-D3(BJ)": 88.7, "ωB97M-V in C-PCM": 54.1}, "range_over_the_methods_kJ_per_mol": 41.3, "that_range_as_percent_of_ωB97M-V's_barrier": 65, "by_ωB97M-V_it_runs": "from the separate reactants to saddle 2", "its_parts_by_ωB97M-V_kJ_per_mol": {"energy_in_a_vacuum": -78.9, "the_continuum": 73.6, "zero_point_energy": 7.9, "thermal_enthalpy": -2.3, "minus_T_times_entropy": 63.0}, "the_same_rise_by_the_structures'_B3LYP-D4_kJ_per_mol": 74.9}, "rates": [{"celsius": 25, "barrier_by_ωB97M-V_kJ_per_mol": 63.3, "log10_of_the_rate_per_second_with_1_mol_per_L_of_etchant": {"ωB97M-V": 1.7, "PBE0-D3(BJ)": 2.5, "r²SCAN-D4": 4.5, "LC-ωPBE-D3(BJ)": -2.7, "ωB97M-V in C-PCM": 3.3}, "log10_of_the_dilute_rate_constant_from_the_separate_reactants_by_ωB97M-V_L_per_mol_s": 1.7}, {"celsius": 80, "barrier_by_ωB97M-V_kJ_per_mol": 74.3, "log10_of_the_rate_per_second_with_1_mol_per_L_of_etchant": {"ωB97M-V": 1.9, "PBE0-D3(BJ)": 2.5, "r²SCAN-D4": 4.2, "LC-ωPBE-D3(BJ)": -1.9, "ωB97M-V in C-PCM": 3.2}}], "net_reaction": {"about": "That bond's reaction with the neutral reagent, between separate molecules in the continuum with no explicit water, each at 1 mol/L but for water, which is pure. The path's own products may differ from these, as by taking up water. Against eight measured equilibria, ωB97M-V's net reactions are 28 kJ/mol (109%) too favourable for the four in which HF replaces a borate's OH, and 6 (47%) off on average for the rest.", "smiles": "OO + [SiH3][SiH]([SiH3])[GeH3] >> O + [SiH3][SiH]([SiH3])[O][GeH3]", "free_energy_at_25_C_kJ_per_mol": {"ωB97M-V": -403.6, "PBE0-D3(BJ)": -382.7, "r²SCAN-D4": -393.0, "LC-ωPBE-D3(BJ)": -397.6, "CCSD(T)": -408.9, "ωB97M-V in C-PCM": -400.2}, "energy_without_thermal_terms_by_ωB97M-V_kJ_per_mol": -417.6}, "starts_in_the_search": 8487, "series": ["SiH–GeH₃, with SiH₃ or GeH₃ on the centre, in which what changes is the number of GeH₃ groups on the centre", "SiH(SiH₃)₂–GeH₃ with each etchant"], "structures_ang": {"the separate cluster": ["Si 1.627 1.515 -0.111", "Si -0.474 0.474 -0.096", "Si -0.843 -0.536 1.988", "Ge -0.568 -1.183 -1.822", "H 1.716 2.557 0.947", "H 2.687 0.503 0.139", "H 1.893 2.158 -1.426", "H -1.531 1.496 -0.341", "H -0.797 0.468 3.085", "H -2.167 -1.211 2.024", "H 0.210 -1.555 2.241", "H 0.528 -2.243 -1.591", "H -0.344 -0.548 -3.210", "H -1.937 -1.895 -1.826"], "the reactants' complex": ["Si -2.316 1.118 1.225", "Si -1.335 -0.999 1.365", "Si -1.600 -2.179 -0.637", "Ge 0.970 -0.835 1.988", "O -0.162 0.480 -0.908", "O -0.843 1.145 -2.020", "O 1.730 -0.709 -2.232", "O 3.527 1.173 -1.199", "O 1.329 2.364 0.060", "H -3.433 1.258 2.204", "H -2.912 1.359 -0.119", "H -1.348 2.206 1.513", "H -2.006 -1.757 2.468", "H -0.299 -2.608 -1.209", "H -2.388 -3.426 -0.401", "H -2.349 -1.395 -1.652", "H 1.915 -0.993 0.782", "H 1.334 -1.937 3.011", "H 1.275 0.526 2.652", "H -1.771 1.143 -1.730", "H 0.967 -0.294 -1.697", "H 1.807 -1.613 -1.894", "H 2.839 1.669 -0.698", "H 3.007 0.440 -1.601", "H 0.710 1.629 -0.288", "H 1.351 2.233 1.019"], "saddle 1": ["Si -2.275 0.708 -1.618", "Si -1.146 -1.136 -0.728", "Si -1.177 -1.410 1.601", "Ge 0.582 -2.180 -2.011", "O 0.438 0.406 -0.190", "O 1.188 0.918 -1.328", "O 2.404 -0.422 1.381", "O -0.217 2.538 1.218", "O 2.004 1.943 2.859", "H -3.110 0.338 -2.797", "H -3.196 1.294 -0.603", "H -1.374 1.810 -2.065", "H -2.241 -2.176 -1.007", "H -0.542 -2.707 1.972", "H -0.508 -0.348 2.396", "H -2.593 -1.481 2.065", "H 0.651 -1.650 -3.463", "H 0.307 -3.702 -2.131", "H 1.995 -2.029 -1.407", "H 0.540 1.495 -1.772", "H 3.203 -0.463 0.835", "H 1.671 -0.148 0.751", "H 0.006 1.739 0.648", "H -0.078 3.305 0.644", "H 2.247 1.106 2.404", "H 1.226 2.254 2.345"], "intermediate 1": ["Si -1.987 0.490 -1.246", "Si 0.321 0.498 -0.829", "Si 1.493 2.464 -1.301", "Ge 0.610 -0.110 -3.411", "O 1.270 0.814 1.720", "O 0.025 0.777 0.961", "O 1.674 -1.812 2.262", "O -1.828 -0.126 2.684", "O -0.780 -2.578 3.182", "H -2.281 1.487 -2.314", "H -2.885 0.809 -0.096", "H -2.415 -0.842 -1.759", "H 1.103 -0.751 -0.606", "H 2.851 2.179 -1.847", "H 0.763 3.233 -2.350", "H 1.683 3.391 -0.145", "H 0.058 -1.530 -3.816", "H 2.115 -0.262 -3.857", "H 0.047 0.764 -4.594", "H 0.807 -2.155 2.600", "H 1.430 -0.150 1.917", "H 1.810 -2.266 1.417", "H -1.177 0.223 2.017", "H -2.682 -0.118 2.226", "H -0.787 -2.722 4.140", "H -1.238 -1.708 3.045"], "saddle 2": ["Si 2.058 -0.336 -0.291", "Si 0.213 0.943 0.413", "Si 1.188 2.992 1.088", "Ge -0.353 1.917 -1.913", "O -1.461 0.514 0.004", "O -2.286 -0.295 1.070", "O -0.848 -2.439 1.991", "O -0.446 -3.712 -0.397", "O -1.754 -1.678 -1.835", "H 1.647 -1.625 -0.920", "H 2.961 -0.697 0.844", "H 2.890 0.375 -1.304", "H 0.054 0.402 1.827", "H 1.955 3.697 0.020", "H 2.116 2.808 2.245", "H 0.147 3.961 1.551", "H -0.986 1.061 -3.050", "H -1.254 3.190 -1.849", "H 0.978 2.444 -2.543", "H -2.491 0.403 1.716", "H -0.025 -2.108 2.381", "H -1.334 -1.625 1.710", "H -0.527 -3.285 0.493", "H 0.489 -3.610 -0.633", "H -1.629 -0.894 -1.263", "H -1.301 -2.406 -1.355"], "the products' complex": ["Si -0.108 3.163 0.691", "Si -0.006 0.963 1.543", "Si -2.235 0.291 1.947", "Ge -1.391 -0.986 -2.248", "O 0.768 -0.049 0.544", "O -0.725 -1.760 -0.748", "O 2.719 -1.729 1.044", "O 1.496 -3.432 -0.857", "O 1.780 0.950 -1.698", "H -0.804 3.197 -0.626", "H -0.865 4.059 1.613", "H 1.239 3.769 0.493", "H 0.646 1.064 2.892", "H -2.886 1.177 2.955", "H -3.061 0.354 0.709", "H -2.321 -1.105 2.463", "H -2.709 -1.724 -2.532", "H -0.381 -1.187 -3.393", "H -1.613 0.508 -1.957", "H 2.026 -2.913 -0.213", "H 1.996 -1.043 0.896", "H 3.533 -1.307 0.732", "H 0.657 -2.917 -0.910", "H -0.157 -1.100 -0.236", "H 1.015 1.179 -2.245", "H 1.385 0.578 -0.857"]}, "run_times": ["search by a learned potential (OrbMol-v2) plus a model of solvation (26 atoms): 1,445 s on 32 vCPUs (AMD EPYC).", "convergence of saddles, with the descents to their ends, by B3LYP-D4 in C-PCM water, in PySCF, 2 runs (26 atoms): 443 to 780 s each on 8 vCPUs (AMD EPYC).", "relaxation of the lowest candidates by B3LYP-D4 in C-PCM water, in PySCF, 3 runs (26 atoms): 364 to 430 s each on 8 vCPUs (AMD EPYC).", "vibrations by B3LYP-D4 in C-PCM water, in PySCF, 7 runs (14 to 26 atoms): 124 to 1,182 s each on 16 vCPUs (AMD EPYC, Intel Xeon).", "search by a learned potential (OrbMol-v2) plus a model of solvation, 3 runs (12 to 15 atoms): 31 to 329 s each on 16 vCPUs (AMD EPYC).", "relaxation of the lowest candidates by B3LYP-D4 in C-PCM water, in PySCF, 5 runs (3 to 15 atoms): 17 to 286 s each on 4 vCPUs (AMD EPYC, Intel Xeon).", "vibrations by B3LYP-D4 in C-PCM water, in PySCF, 3 runs (3 to 12 atoms): 7 to 170 s each on 4 vCPUs (AMD EPYC).", "search by a learned potential (OrbMol-v2) plus a model of solvation, 2 runs (3 to 4 atoms): 10 to 60 s each on 4 vCPUs (AMD EPYC).", "def2-TZVPD single points in PySCF, in four functionals in SMD water, and in ωB97M-V also in C-PCM and a vacuum, 10 runs (3 to 26 atoms): 18 to 865 s each on 4 vCPUs (AMD EPYC, Intel Xeon)."]}